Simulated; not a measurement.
{"formula": "La2Ni3RhSn4", "space_group": "P-4m2", "property": "magnetic ground state among collinear orders", "method": {"name": "r²SCAN", "program": "dft", "known_error": "On metals of V to Ni other than oxides and halides in our tests, it told rightly whether a magnet has a net moment or is an antiferromagnet in 82 of 96, made strong magnets' net moments 14% too large on average, and gave moments to 13 of 22 that have no magnetic order. Its competing phases and elements may have used any of our builds. Put on one zero, their energies agreed within 0.13 meV per atom in nine of ten, but about one magnetic run in fifty ended in another state."}, "notes": ["The moments are spins alone, and a site's is that within a sphere whose radius is about 0.4 of its atom's shortest bond.", "A label such as Ni1 counts that element's sites, in the structure's order.", "The values with spin–orbit coupling rest on a further run, with no atom moved and the spins started along c. All the others leave it out.", "The polarisation is averaged over about 0.1 eV.", "Moments that are too large can reverse the polarisation's sign, as they do in iron.", "In our tests r²SCAN made most magnetic metals' net moments too large, a few by over half. A weak moment can be several times too large, and even a large one may not be real."], "caution": "Some of these results are doubtful; see the notes after them.", "structure": {"cell": {"a": 4.469, "c": 10.362}, "sites": [["La", "2g", 0, 0.5, 0.2447], ["Ni", "1a", 0, 0, 0], ["Ni", "2g", 0, 0.5, 0.6243], ["Rh", "1b", 0.5, 0.5, 0], ["Sn", "1c", 0.5, 0.5, 0.5], ["Sn", "1d", 0, 0, 0.5], ["Sn", "2g", 0, 0.5, 0.8683]], "relaxed_in": "r²SCAN", "starting_structure": "a calculated one from the Alexandria database"}, "values": {"magnetic_order": "ferromagnetic", "kind_of_order_is_decided_in_this_method": false, "net_moment_μB_per_formula_unit": 0.82, "magnetisation_T": 0.046, "site_moments_μB": {"Ni1": 0.51, "Rh": 0.29}, "spin_polarisation_at_fermi_level_percent": 1, "with_spin_orbit": {"sizes_of_spin_moments_μB": {"Ni": {"from": 0.0, "to": 0.52}, "Rh": 0.31}, "net_spin_moment_μB_per_formula_unit": 0.91}, "without_it_on_the_same_k_points": {"sizes_of_spin_moments_μB": {"Ni": {"from": 0.0, "to": 0.53}, "Rh": 0.31}, "net_spin_moment_μB_per_formula_unit": 0.91}, "list_of_orders": [{"order": "parallel spins", "energy_meV_per_magnetic_atom": 0}, {"order": "spins opposed in none of the Ni1–Ni1 pairs at 4.47 Å and all at 10.36 Å", "energy_meV_per_magnetic_atom": 2.3}, {"order": "spins opposed in all of the Ni1–Ni1 pairs at 4.47 Å and all at 10.36 Å (no moment on Rh)", "energy_meV_per_magnetic_atom": 11.7}, {"order": "spins opposed in all of the Ni1–Ni1 pairs at 4.47 Å and none at 10.36 Å (no moment on Rh)", "energy_meV_per_magnetic_atom": 13.3}]}, "ground_state": {"method": "r²SCAN", "program": "dft", "energy_above_hull_meV_per_atom": 19}, "notes_on_the_results": {"notes": ["By their coarse meshes of k-points, the list's energies can be several meV off.", "The magnetic order is undecided, since the lowest states are too close to rank with confidence. One of them has opposed spins and no net moment, and the values are for another.", "This is the lowest state found from 12 collinear starts. The list's distances and energies, per magnetic atom, are from rougher runs with fewer k-points, on the structure relaxed from parallel spins. With the full k-points, and relaxed only where that promised a gain, the best other state lies 1.0 meV per magnetic atom higher. The list leaves out the state without moments, which lies at +14.4. The atoms that count as magnetic here are 1/3 of the Ni and all of the Rh."]}}